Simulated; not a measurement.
{"formula": "KIO3", "space_group": "R3m", "property": "elastic stiffness", "method": {"name": "r²SCAN, from the stresses under strains of about 1% with the atoms relaxed, at 0 K", "program": "dft", "known_error": "In our tests of r²SCAN on semiconductors and insulators without moments, the bulk modulus was typically 6% from the measured one (167 crystals), and the shear modulus 4%, mostly too high (57)."}, "notes": ["The constants are the independent ones, in Voigt's notation, with x along a and y in the plane of a and b.", "The first three moduli are a polycrystal's, as Hill's means of Reuss's and Voigt's bounds, and they give the sound speeds and the Debye temperature. The hydrostatic bulk modulus is a single crystal's, in the limit of zero pressure. The minimum conductivity is Cahill's estimate of what vibrations alone would carry in the same solid fully disordered, at high temperature, and isn't the crystal's.", "An elastically stable crystal can still have unstable vibrations.", "The values leave out spin–orbit coupling.", "The remaining notes are on the crystal's structure and ground state.", "The gap in r²SCAN is typically 20 to 30% too narrow, by our tests.", "With spin–orbit coupling a gap in r²SCAN is usually too narrow, so it needn't be nearer the real one than the gap without."], "structure": {"cell": {"a": 6.24, "c": 7.95}, "sites": [["K", "3a", 0, 0, 0], ["I", "3a", 0, 0, 0.5043], ["O", "9b", 0.1484, 0.8516, 0.3963]], "relaxed_in": "r²SCAN", "starting_structure": "a calculated one from the Materials Project"}, "values": {"bulk_modulus_GPa": 26.4, "shear_modulus_GPa": 14.8, "young_modulus_GPa": 37.5, "poisson_ratio": 0.26, "elastically_stable": true, "elastic_constants_GPa": {"C11": 53.1, "C12": 20.0, "C13": 18.8, "C33": 28.4, "C44": 19.0, "C14": 4.9}, "density_g_per_cm3": 3.98, "hydrostatic_bulk_modulus_GPa": 25.1, "bulk_modulus_bounds_GPa": [25.1, 27.8], "shear_modulus_bounds_GPa": [13.6, 16.1], "universal_anisotropy_index": 0.99, "bulk_over_shear_modulus": 1.78, "young_moduli_along_x_y_z_GPa": [37.4, 37.4, 18.7], "linear_compressibilities_along_x_y_z_per_TPa": [7.01, 7.01, 25.9], "longitudinal_sound_speed_km_per_s": 3.41, "transverse_sound_speed_km_per_s": 1.93, "mean_sound_speed_km_per_s": 2.15, "debye_temperature_K": 245, "minimum_lattice_thermal_conductivity_W_per_m_K": 0.59}, "measured": ["Measured on KIO3 (P1): density 3.89 g/cm³ (298 K).", "Measured on KIO3 (monoclinic): density 3.89 g/cm³ (298 K)."], "ground_state": {"method": "r²SCAN", "program": "dft", "energy_above_hull_meV_per_atom": 8, "magnetic_order": "none"}, "notes_on_the_results": {"notes": ["The remaining notes are on the crystal's structure and ground state.", "The crystal lies 8 meV per atom above another structure of this formula, one from the Materials Project in space group P1."]}, "run_times": {"this_property": ["r²SCAN relaxation in a fixed cell for the elastic constants, 5 runs (5 atoms, 256 k-points): from 7 s (1 step) to 42 s (5 steps) on 4 vCPUs, summing to 2.4 min."]}}